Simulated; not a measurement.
{"compound": "Cd(C8H20N2)(hfac)2", "formula": "C18H22CdF12N2O4", "g_per_mol": 670.8, "ligands_with_charges_guessed_from_their_bond_lengths": {"C8H20N2": "CCN(C)CCN(C)CC, bound by 2 N", "hfac": "FC(F)(F)C(=O)C=C([O-])C(F)(F)F, bound by 2 O"}, "crystal": "The start is a measured structure (at 153 K, Andrew W. Metz et al., 2004, doi:10.1021/ja039232z; COD 4112737). Some of its sites were disordered, and only one of each was kept. As it's used here, it's in P2_1/c and is made of molecules, with 4 C18H22CdF12N2O4 in a primitive cell.", "method": "Plane-wave PAW DFT in VASP 6.6.1, at 520 eV, without spin–orbit coupling. rev-vdW-DF2 relaxed the crystal, with its cell and in its starting symmetry unless a mode at Γ proved clearly unstable, and the free molecule. r²SCAN-D4, r²SCAN+rVV10 and, in all but the dearest crystals, PBE0-D4 are single points on those structures. The compound is taken to stay this crystal and to evaporate whole: melting, other crystal forms, the loss of a ligand and decomposition weren't calculated, so a value doesn't show that it can be sublimed. Each molecule is in a cube that keeps it over 9 Å from its images, with a dipole correction. The crystal's k-mesh is 2×1×1 for its energies, in a primitive cell of 9.1×16.1×17.1 Å, and repeats over at least 10.5 Å for its relaxation. PBE0's exact exchange is cut off at 7 Å in both phases. No larger or smaller molecule was tried in the vapour. Its vibrations weren't calculated, so it has no vapour pressure, and the crystal's stability is untested.", "known_errors": ["In a check against measurements, rev-vdW-DF2 met our marks for enthalpies and temperatures, but missed our mark for changes between like compounds. They're mostly halides, carbonyls, cyclopentadienyls and β-diketonates, with no amide or alkoxide. Some vibrations, single points and gases' shapes were redone after its first scores.", "On 69 measured crystals the enthalpy's mean error was 13% in rev-vdW-DF2, 13% in r²SCAN-D4, 19% in r²SCAN+rVV10 and 11% in PBE0-D4, with biases of +8%, +3%, +17% and +3%. Part of that is the measurements', as two of one compound differ by 13% on average, in the 39 that have several. In rev-vdW-DF2 the change between 92 like pairs was off by 14 kJ/mol (81% of its mean size), with the right sign in 40 of the 53 changes of 10 kJ/mol or more.", "On 29, the kelvins at which a measured pressure is reached were off by 8%, 12%, 8% and 12%, in that order of methods, and the pressures by a mean 1.0, 1.6, 1.0 and 1.7 powers of ten. For the 16 metal-organics, hypothetical packings included, log10 of the calculated pressure over the measured one averaged +1.2, +1.9, +0.1 and +2.4, and 9 M(acac)3's entropies of sublimation were 12 to 20% too high, which r²SCAN+rVV10's high enthalpies offset.", "Hypothetical packings were off by 24% in 25 enthalpies and 15% in 6 temperatures, in rev-vdW-DF2. The worst temperature, ZrBr4's, was off by -44%.", "A second DFT program, our DFT code, repeated 44 early crystals' static energies on the same structures. It differed by a mean 1.5% in r²SCAN+rVV10, but was always lower in rev-vdW-DF2: by 4 to 7% for compounds with carbon, and by up to 18% for halides.", "In small crystals, 680 eV (six tested) or finer grids (five) moved the static energies by 0.6% at most. Another 3 Å on the least vacuum and the mesh's least repeat (eleven) moved them by up to 0.3%, or 2% in SbI3. A larger cell for the vibrations moved six crystals' entropies by up to 1.6%, and their lowest optical modes by up to 7%, but in 39 whose first cell had forces of over 0.04 eV/Å it moved the entropy by up to 6%, and in 17 of those a low mode by 10 to 58%. ", "For a random 30 early molecules of over 35 atoms, a longer search of the gas's shapes, from another seed, gained at most 0.6 kJ/mol (0.3% of the static energy). "], "spin": {"net_unpaired_electrons": "0", "about": "No other spin of the crystal's own molecule was calculated."}, "sublimation": [{"change": "Cd(C8H20N2)(hfac)2, crystal → Cd(C8H20N2)(hfac)2, gas", "static_energy_kJ_per_mol": {"rev-vdW-DF2": 139.1, "r²SCAN-D4": 129.3, "r²SCAN+rVV10": 156.9, "PBE0-D4": 114.3, "range": "42.6 kJ/mol, 32% of their mean size"}, "enthalpy_at_298_K_kJ_per_mol_guessed_as_2RT_less": {"rev-vdW-DF2": 134.2, "r²SCAN-D4": 124.3, "r²SCAN+rVV10": 152.0, "PBE0-D4": 109.4, "range": "42.6 kJ/mol, 33% of their mean size"}}], "parts_of_the_first_static_energy_kJ_per_mol": {"parting_the_rigid_molecules_in_rev-vdW-DF2": 148.6, "their_relaxing_in_the_gas_in_rev-vdW-DF2": -9.4, "the_D4_term_of_r²SCAN-D4": 76.7, "the_D4_term_of_PBE0-D4": 117.1}, "in_rev-vdW-DF2": {"mean_bonds_Å": {"measured": {"Cd–O": 2.285, "Cd–N": 2.337}, "relaxed_crystal": {"Cd–O": 2.324, "Cd–N": 2.366}, "gas": {"Cd–O": 2.302, "Cd–N": 2.412}}, "crystal": {"density_g_per_cm3": 1.788, "short_contacts_between_molecules_Å": {"H···H": 2.15, "F···H": 2.41, "F···F": 2.72}, "space_group": "P2_1/c", "hall_symbol": "-P 2ybc", "cell_Å_and_degrees": [9.108, 17.1, 17.762, 90.0, 115.721, 90.0], "fractional_sites": "Cd 0.1058 0.7872 0.6746; F 0.8966 0.0637 0.6783; F 0.6504 0.0392 0.5807; F 0.7357 0.9837 0.7040; F 0.8763 0.8838 0.3702; F 0.6284 0.8928 0.3609; F 0.7445 0.7778 0.3757; F 0.2352 0.5621 0.5394; F 0.1447 0.4681 0.5927; F 0.3718 0.5293 0.6713; F 0.6708 0.5328 0.6108; F 0.5815 0.6434 0.5436; F 0.6468 0.6360 0.6780; O 0.9700 0.9026 0.6776; O 0.9628 0.8111 0.5322; O 0.2073 0.6645 0.6621; O 0.8951 0.7084 0.6648; N 0.3365 0.8435 0.6660; N 0.2777 0.8059 0.8175; C 0.7945 0.9208 0.5309; C 0.9642 0.5865 0.6190; C 0.8574 0.9365 0.6168; C 0.8513 0.8606 0.4965; C 0.1249 0.6032 0.6330; C 0.8655 0.6393 0.6368; C 0.7834 0.0061 0.6443; C 0.7729 0.8539 0.4001; C 0.2189 0.5396 0.6095; C 0.6911 0.6119 0.6181; C 0.5244 0.8293 0.5945; C 0.0507 0.8017 0.8632; C 0.3010 0.9265 0.6427; C 0.3410 0.7285 0.8538; C 0.3749 0.8000 0.6039; C 0.1966 0.8457 0.8641; C 0.4676 0.8344 0.7517; C 0.4120 0.8559 0.8187; H 0.6937 0.9564 0.4884; H 0.9142 0.5293 0.5942; H 0.5074 0.8892 0.5695; H 0.5464 0.7913 0.5506; H 0.6355 0.8271 0.6540; H 0.9602 0.7885 0.7990; H 0.9909 0.8383 0.8927; H 0.0846 0.7466 0.8985; H 0.2531 0.9554 0.6827; H 0.2071 0.9301 0.5776; H 0.4109 0.9584 0.6487; H 0.4336 0.7346 0.9194; H 0.3961 0.6991 0.8174; H 0.2411 0.6916 0.8519; H 0.3902 0.7382 0.6230; H 0.2653 0.8037 0.5436; H 0.1569 0.9033 0.8346; H 0.2885 0.8555 0.9293; H 0.5740 0.8715 0.7614; H 0.5084 0.7732 0.7585; H 0.5182 0.8524 0.8807; H 0.3694 0.9169 0.8105"}, "gas": {"Cd(C8H20N2)(hfac)2": {"search": "The learned potential OrbMol-v2 relaxed 32 shaken starts, with any groups turned, and no other isomer tried. DFT relaxed the shape that it has in the crystal's start, and the potential's lowest. The second ended lower, by 1.4 kJ/mol.", "ligand_atoms_at_bonding_distance": "Cd has 2 N and 4 O", "dipole_D": 7.64, "structure_Å": "Cd 0.447 -0.008 -0.290; F 1.935 3.816 3.660; F 2.755 1.783 3.770; F 3.405 3.144 2.171; F -2.289 4.406 1.984; F -3.421 2.749 1.097; F -2.309 4.136 -0.198; F -2.363 -1.790 -4.024; F -2.650 -3.803 -3.197; F -0.673 -3.194 -3.942; F -2.858 -4.311 1.352; F -2.468 -2.641 2.720; F -0.869 -4.077 2.258; O 1.595 1.160 1.352; O -1.114 1.578 0.223; O -0.613 -1.178 -1.989; O -0.699 -1.545 0.953; N 1.495 1.155 -2.125; N 2.520 -1.228 -0.477; C 0.018 2.901 1.894; C -1.796 -2.868 -0.741; C 1.228 2.198 1.975; C -1.034 2.544 1.032; C -1.358 -2.196 -1.890; C -1.429 -2.498 0.565; C 2.325 2.748 2.914; C -2.275 3.467 0.996; C -1.782 -2.758 -3.266; C -1.927 -3.390 1.728; C -0.643 2.184 -3.013; C 2.431 -2.217 1.854; C 2.026 2.437 -1.625; C 2.247 -2.516 -1.144; C 0.611 1.374 -3.305; C 3.229 -1.445 0.815; C 2.597 0.247 -2.518; C 3.351 -0.356 -1.337; H -0.110 3.778 2.522; H -2.444 -3.731 -0.867; H -1.248 1.720 -2.221; H -1.255 2.222 -3.926; H -0.426 3.221 -2.721; H 3.014 -2.255 2.787; H 2.226 -3.254 1.554; H 1.473 -1.725 2.075; H 2.707 2.267 -0.782; H 1.203 3.068 -1.267; H 2.569 2.975 -2.428; H 3.187 -3.081 -1.303; H 1.759 -2.349 -2.113; H 1.568 -3.119 -0.529; H 1.211 1.867 -4.100; H 0.320 0.379 -3.668; H 3.468 -0.448 1.213; H 4.187 -1.966 0.601; H 3.323 0.787 -3.160; H 2.157 -0.551 -3.136; H 4.219 -0.926 -1.729; H 3.756 0.443 -0.697"}}}, "run_times": ["r²SCAN single point on a molecule, to choose its spin, in VASP (59 atoms): 92 s on 16 vCPUs (Intel Xeon).", "rev-vdW-DF2 relaxation of a crystal and its cell in VASP (236 atoms): 2,725 s on 32 vCPUs (AMD EPYC).", "single points on a crystal, up to r²SCAN+rVV10, in VASP (236 atoms): 1,830 s on 32 vCPUs (Intel Xeon).", "single points on a crystal, up to PBE0, in VASP (236 atoms): 5,326 s on 32 vCPUs (AMD EPYC).", "rev-vdW-DF2 single point on a molecule in its crystal's shape, in VASP (59 atoms): 230 s on 16 vCPUs (AMD EPYC).", "a search of a molecule's shapes, with the learned potential OrbMol-v2 (59 atoms): 189 s on 8 vCPUs (AMD EPYC).", "rev-vdW-DF2 relaxation of a molecule in VASP, 2 runs (59 atoms): 2,185 to 2,897 s each on 16 vCPUs (AMD EPYC).", "single points on a molecule, up to r²SCAN+rVV10, in VASP (59 atoms): 572 s on 16 vCPUs (AMD EPYC).", "single points on a molecule, up to PBE0, in VASP (59 atoms): 1,475 s on 16 vCPUs (Intel Xeon)."]}